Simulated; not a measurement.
{"formula": "Na2Ta4O11", "space_group": "R-3c", "property": "relaxed structure and ground state", "method": {"name": "r²SCAN0", "program": "dft", "in_general": "The crystal is relaxed with density functional theory in a plane-wave PAW code, using r²SCAN0, a hybrid of r²SCAN with a quarter of exact exchange, with spin. DFT starts from a learned potential's guess (PET-MAD or PET-OMat) where that lies near the starting structure, and from the starting structure too where the guess goes far. A few collinear magnetic orders are tried wherever a moment survives, and the relaxation keeps the starting symmetry unless such an order lowers it. All this is at 0 K, for perfectly ordered crystals, without zero-point energy, spin–orbit coupling, a Hubbard U or long-range dispersion forces. Here r²SCAN relaxes each crystal first and searches its magnetic orders. r²SCAN0 then relaxes it again on a coarser k-mesh, and its energy is corrected to the usual mesh by the change that r²SCAN shows between the two. In HSE06, where we tested it, that leaves an error of about 2 meV per atom in an insulator, and up to 20 in a metal. Where both functionals give a crystal no moments and a gap of over 0.15 eV, and r²SCAN shows that the coarser mesh displaces its structure, that is corrected in the same way."}, "values": {"volume_Å3_per_atom": 11.82, "density_g_per_cm3": 7.82, "formation_energy_eV_per_atom": -3.03, "band_gap_eV": 6.19, "least_direct_gap_eV": 6.34, "magnetic_order": "none"}, "structure": {"cell": {"a": 6.176, "c": 36.492}, "sites": [["Na", "12c", 0, 0, 0.1654], ["Ta", "6b", 0, 0, 0], ["Ta", "18e", 0.3637, 0, 0.25], ["O", "12c", 0, 0, 0.0939], ["O", "18e", 0.751, 0, 0.25], ["O", "36f", 0.0318, 0.2775, 0.5307]], "relaxed_in": "r²SCAN0", "starting_structure": "a measured one from the Crystallography Open Database", "before_relaxation": {"space_group": "R-3c", "cell": {"a": 6.198, "c": 36.56}, "sites": [["Na", "12c", 0, 0, 0.1676], ["Ta", "6b", 0, 0, 0], ["Ta", "18e", 0.3661, 0, 0.25], ["O", "12c", 0, 0, 0.0939], ["O", "18e", 0.75, 0, 0.25], ["O", "36f", 0.0327, 0.2723, 0.5309]]}}, "measured": ["Measured at 293 K: a = 6.198 Å and c = 36.560 Å (Revue de Chimie Minerale 22, 817, 1985; COD 1518102). The relaxed volume is 0.9% smaller. In the measured cell, the relaxed fractional coordinates put every atom within 0.08 Å of its measured place."], "notes_on_the_results": {"notes": ["Relaxed Na₂Ta₄O₁₁: space group R-3c, 34 atoms in the primitive cell, 11.82 Å³ per atom, 7.82 g/cm³", "Neighbours: Na has 7 O (3 at 2.43, 1 at 2.61 and 3 at 2.71 Å). Ta1 has 6 O at 1.97 Å [TaO₆ octahedron]. Ta2 has 7 O (6 at 1.95 to 2.01 and 1 at 2.39 Å) [TaO₇ pentagonal bipyramid]. O1 has 3 Ta at 2.01 Å and 1 Na at 2.61 Å. O2 has 3 Ta (2 at 1.99 and 1 at 2.39 Å, the nearest two 156° apart). O3 has 2 Ta at 1.95 and 1.97 Å (135° apart) and 2 Na at 2.43 and 2.71 Å. The shortest Ta–Ta distance is 3.42 Å, Na–Ta 3.57 Å and Na–Na 3.57 Å.", "Formation energy: −3.030 eV per atom, from bcc Na (space group Im-3m), bcc Ta (space group Im-3m) and O₂ molecules.", "Magnetism: no moments.", "r²SCAN had relaxed the crystal to 12.02 Å³ per atom.", "Band gap (r²SCAN0): 6.19 eV, indirect, from Γ to the zone-boundary point k = (0, 0.5, 1). The least direct gap is 6.34 eV, at the zone-boundary point k = (0, 0.5, 1). On this structure r²SCAN's gap is 4.06 eV, and its least direct gap is 4.20 eV. Here k is in the reciprocal axes of the conventional cell."]}, "run_times": {"this_calculation": ["The learned potential PET-MAD, first guess at the structure, which DFT may not use (34 atoms): 15 s on 4 vCPUs (AMD EPYC).", "r²SCAN single point, 2 runs (34 atoms): 8 s (16 k-points) and 27 s (32 k-points, spin-polarised) on 4 vCPUs.", "r²SCAN single point, 2 runs (34 atoms, 100 k-points): 9 s each on 16 vCPUs.", "r²SCAN relaxation (34 atoms, 32 k-points, 5 steps): 10 s on 16 vCPUs (AMD EPYC).", "r²SCAN0 relaxation (34 atoms, 16 k-points, 6 steps): 68 s on 16 vCPUs (AMD EPYC).", "r²SCAN single point with band energies, 2 runs (34 atoms, 32 k-points): 6 s (bands at 21 k-points) and 8 s (bands at 39 k-points) on 16 vCPUs (AMD EPYC).", "r²SCAN0 single point (34 atoms, 16 k-points): 35 s on 16 vCPUs (Intel Xeon).", "Together these used 42 vCPU-minutes."]}}